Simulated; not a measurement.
{"formula": "Ti2S3", "space_group": "P2_1/m", "property": "plasma frequency and Fermi velocity", "method": {"name": "r²SCAN", "program": "The DFT code and BoltzTraP2 26.3.1", "known_error": "In our tests on 28 metals, its plasma frequencies missed the measured ones by 13% in the median and were mostly too high, most of all in the magnets Fe and FeSn, at 1.7 and 2.6 times the measured."}, "notes": ["BoltzTraP2 interpolated the bands from 855 irreducible k-points. The sums over the Fermi surface are at 300 K, without spin–orbit coupling. The plasma frequency is Drude's, unscreened. All electrons are taken to have one mean free path λ, which isn't calculated. Correlations that make electrons heavier are left out.", "The remaining notes are on the crystal's structure and ground state.", "The crystal lies 23 meV per atom above another structure of this formula, one built by analogy with a form of Hf₂Se₃, in space group Cc."], "caution": "Some of these results are doubtful; see the notes after them.", "values": {"plasma_frequency_eV": 0.81, "rms_fermi_velocity_1e5_m_per_s": 1.44, "resistivity_times_mean_free_path_1e-16_ohm_m2": 118, "lowest_plasma_frequency_eV": 0.7, "highest_plasma_frequency_eV": 0.93, "resistivity_times_mean_free_path_along_best_axis_1e-16_ohm_m2": 95.0, "resistivity_times_mean_free_path_along_worst_axis_1e-16_ohm_m2": 157}, "structure": {"cell": {"a": 6.134, "b": 3.445, "c": 8.722, "beta": 103.82}, "sites": [["Ti", "2e", 0.1355, 0.25, 0.1535], ["Ti", "2e", 0.2756, 0.25, 0.5016], ["S", "2e", 0.5199, 0.25, 0.3248], ["S", "2e", 0.7551, 0.25, 0.0019], ["S", "2e", 0.9683, 0.25, 0.6606]], "relaxed_in": "r²SCAN", "starting_structure": "a calculated one from the Alexandria database"}, "ground_state": {"method": "r²SCAN", "program": "dft", "energy_above_hull_meV_per_atom": 23, "magnetic_order": "none"}, "notes_on_the_results": {"notes": ["The plasma frequency is 0.93 eV along b, 0.80 at 13° from the normal to the bc plane and 0.70 at 13° from c, with a root mean square of 0.81. On their own k-mesh, these sums have 0.22 states per eV and atom at the Fermi level.", "The resistivity times λ is 95.0 × 10⁻¹⁶ Ω m² along b, 116 at 4° from the normal to the bc plane and 157 at 4° from c, with a harmonic mean of 118.", "In this method it has few carriers, whose number rests on a slight overlap of the bands, so these figures are only rough."]}, "run_times": {"this_property": ["r²SCAN single point with band energies, 5 runs (10 atoms, 270 k-points): from 8 s (bands at 320 k-points) to 25 s (bands at 855 k-points) on 16 vCPUs (AMD EPYC), summing to 80 s.", "BoltzTraP2, band interpolation and Boltzmann transport, 3 runs (10 atoms, 6 bands): from 4 s (126 irreducible k-points) to 6 s (855 irreducible k-points) on 4 vCPUs (AMD EPYC), summing to 14 s.", "Together these used 22 vCPU-minutes."]}}